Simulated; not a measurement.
{"formula": "VCoNi2", "space_group": "P4/mmm", "property": "orbital make-up of the electronic states", "method": {"name": "r²SCAN, with Löwdin's projections of the states", "program": "our DFT code", "known_error": "In our tests on 61 crystals, our DFT code and VASP agreed within 0.05 eV on a centre and 1 point on a share nine times in ten, but another choice of orbitals often changes a share by 10 to 60% of itself, and typically moves a centre by 0.1 eV, or by 0.3 for an early metal's d and 0.7 for a metal's p."}, "notes": ["Our DFT code projects the states on free atoms' orbitals, made orthogonal by Löwdin's method, and our own script averages over energy, so counts and shares are approximate.", "A shell's centre is the mean energy of the middle 80% of its filled states, over all its element's atoms, and its marks are the means around their 10% and 90% points. Its count includes its share of the bonds, so a formally empty shell has one too.", "Energies are from the Fermi level, and states are counted down to −12 eV, or −17 for V 3d. A shell may have gaps between its marks, so its centre is a mean and needn't be a level. Weight in a distant band can pull a mark far out, and the centre too.", "Densities of states are of both spins, and are converged to about 5%, except beside narrow peaks and in dips. Those at the Fermi level are averaged over about 0.1 eV, so beside a steep edge they take in its tail.", "The rest of the states lies in shells that aren't named, such as most elements' outer s, or in no orbital, as between the atoms. Most metals' empty p shells aren't projected on, so their neighbours' counts and shares take in part of that weight.", "The remaining notes are on the crystal's structure and ground state.", "r²SCAN puts the magnetic metals Cr, Fe and Co too low in energy beside many of their compounds, so one that has been made can seem unstable, most of all where that element is among its competing phases.", "r²SCAN can give a metal moments that are too large, or that the real one lacks, and can choose the wrong order."], "values": {"filled_shells": {"V 3d": {"electrons_per_atom": 3.9, "centre_eV": -2.92, "lower_mark_eV": -5.0, "upper_mark_eV": -0.9}, "Co 3d": {"electrons_per_atom": 7.9, "centre_eV": -2.43, "lower_mark_eV": -4.4, "upper_mark_eV": -0.7}, "Ni 3d": {"electrons_per_atom": 8.8, "centre_eV": -2.53, "lower_mark_eV": -4.3, "upper_mark_eV": -1.0}}, "states_at_the_fermi_level_per_eV_per_atom": 0.6, "mean_states_per_eV_per_atom_in_ranges_from_the_fermi_level": {"−1.5 to 0 eV": 1.15, "−0.3 to 0 eV": 0.61, "0 to 0.3 eV": 0.73, "0 to 1.5 eV": 1.37}, "shares_at_the_fermi_level_percent": {"V 3d": 41, "Ni 3d": 34, "Co 3d": 20, "the rest": 5}, "states_at_the_fermi_level_per_eV_per_atom_of_its_element": {"V 3d": 0.97, "Co 3d": 0.48, "Ni 3d": 0.41}}, "structure": {"cell": {"a": 3.478, "c": 3.596}, "sites": [["V", "1a", 0, 0, 0], ["Co", "1c", 0.5, 0.5, 0], ["Ni", "2e", 0, 0.5, 0.5]], "relaxed_in": "r²SCAN", "starting_structure": "a calculated one from the Alexandria database"}, "ground_state": {"method": "r²SCAN", "program": "our DFT code", "energy_above_hull_meV_per_atom": 49, "magnetic_order": "ferrimagnetic", "kind_of_order_is_decided_in_this_method": false}, "notes_on_the_results": {"notes": ["Within 1.5 eV of the Fermi level the density of states, per eV and atom and averaged over about 0.1 eV, is highest (2.30) at +0.70 eV. It stays above half of that from +0.38 to +1.18 eV. Within 1.5 eV of the Fermi level it is lowest (0.57) at −0.05 eV.", "The remaining notes are on the crystal's structure and ground state.", "Another structure of this formula, one built by analogy with a form of TaCoNi₂, in space group Amm2, lies 25 meV per atom below the crystal."]}, "run_times": {"this_property": ["Our DFT code, r²SCAN single point with density of states (4 atoms, 10×10×10 k-mesh, 6,498-point k-mesh for the density of states, spin-polarised): 1.8 min on 4 vCPUs (Intel Xeon)."]}}